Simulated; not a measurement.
{"title": "Mg(C₅H₅)₂(g) + H* → MgC₅H₅* + C₅H₆(g), at a surface Al atom on H-covered AlN(0001)", "sort": "exchange with a surface group", "process": "epitaxy on AlN from the vapour, or its doping, pretreatment or contamination", "equation": "Mg(C₅H₅)₂(g) + H* → MgC₅H₅* + C₅H₆(g)", "surface": "H-covered AlN(0001): the face that ends in Al. Three top atoms in four bear H. The site is a surface Al atom. In the equation, * marks a group on the surface.", "molecules": ["magnesocene"], "series": [{"series": "exchange with a surface group, as the reaction changes (crystal: AlN; face: (0001); cover of the other sites: H; at a surface Al atom, with one top atom in four uncovered)", "what_changes": "the reaction", "here": "Mg(C₅H₅)₂(g) + H* → MgC₅H₅* + C₅H₆(g)"}, {"series": "exchange with a surface group, as the crystal changes (reaction: Mg(C₅H₅)₂(g) + H* → MgC₅H₅* + C₅H₆(g); face: (0001); cover of the other sites: H)", "what_changes": "the crystal", "here": "AlN, at a surface Al atom, with one top atom in four uncovered"}, {"series": "exchange with a surface group, as the face changes (reaction: Mg(C₅H₅)₂(g) + H* → MgC₅H₅* + C₅H₆(g); crystal: AlN; cover of the other sites: H)", "what_changes": "the face", "here": "(0001), at a surface Al atom, with one top atom in four uncovered"}], "method": {"slab": "The slab has 8 atomic layers, and was built at the bulk's r²SCAN+rVV10 lattice constants. Its lowest two layers are held, as is the underside's ending of H on three dangling bonds in four and BF₃ on the fourth. The top's reconstruction and cover were chosen, and weren't tested against others. For this record DFT relaxed all but the 45 held atoms of the slab's 126 (Al₄₈B₃N₄₈H₁₈F₉), in a periodic cell of 10.75 by 10.75 Å at 120° (1.00 nm²) that is 27.5 Å high.", "dft": "Plane-wave PAW DFT in our DFT code, with a cutoff of 570 eV (around which the plane waves fade out), a 2×2 mesh of k-points shifted from Γ by 0.5 and 0.5 of a step, Gaussian smearing of 0.02 eV and a dipole correction. Each gas is one molecule in a box, at the same cutoff. Structures were converged on r²SCAN+rVV10's own forces, to 0.03 eV/Å unless a doubt says otherwise, by our optimiser, in which a learned potential only chooses the next point. Each energy is then a single point with a search for lower electronic states, magnetic ones included. The values in HSE06-D3(BJ), rev-vdW-DF2 and RPBE are such single points on r²SCAN+rVV10's structures, and not those methods' own minima or saddles. RPBE has no dispersion term, so can put a state that dispersion binds, as it does a large adsorbed molecule, far too high.", "search": "Paths were searched with the potential PET-MAD (PET-MAD-S 1.6, learned from r²SCAN without spin), with D3(BJ) added. From 1 choice of reacting atoms it relaxed 112 poses with the bonds half made, tried to climb from 16 of them to saddles, and drove the bonds from 10 other starts, and found 24 paths, repeats included. 2 of the lowest paths were then tried in DFT. The record gives one that runs downhill from the gas if there is one, and otherwise the lowest, preferring those without side reactions. Each saddle has a negative curvature in DFT, and was followed down on both sides. A lower path, or another reaction altogether, may exist. Any barrier between the gas and the path's start wasn't searched for in DFT.", "zero_point_terms": "They are harmonic, from the vibrations of 16 atoms at and around the reacting bonds, with all the others held. Each is for r²SCAN+rVV10's own states, and needn't suit a method whose value is between others. None is given for a value whose free molecule isn't wholly among those atoms.", "warnings": "The optimiser's points go through the program's interface for dynamics, which can warn of a trajectory's energy whenever the search jumps to an unrelated structure. A real change of electronic state at a given structure shows against its single point, and is then listed as a doubt."}, "known_errors": ["This sort of step hasn't been checked against measurements. Where 17 of our saddles' energies from the gas were set against experiments, mostly for small molecules on silicon and metals, r²SCAN+rVV10 was off by 0.38 eV on average (70% of their mean size), and too low in 16. On the same structures the error was 0.30 eV (55%) in rev-vdW-DF2, 0.28 eV (51%) in RPBE.", "In 94 random steps of this kind, a second search with two to four times the tries found a path more than 0.1 eV lower, or one with no barrier, in 6, where barriers averaged 1.0 eV. Six slower ones hadn't ended, and neither search can find a mechanism that wasn't among its routes.", "On our structures, mostly of non-metals, VASP's single points repeated 133 of r²SCAN+rVV10's barriers to 0.008 eV on average (1% of their mean size), and 159 reaction energies to 0.012 eV (1%). A finer k-mesh moved such values by under 0.01 eV on average (under 1%), and by 0.17 eV at most.", "Energies are electronic ones, extrapolated to no smearing, with no zero-point, thermal or entropy terms and no spin–orbit coupling. They hold for this slab and coverage, and the slab's size wasn't varied for this case."], "doubts": ["Some of these results are doubtful; see the notes after them."], "reacting_bonds": {"site_and_mechanism": "the molecule's C atom bonds to the surface group's H atom, and the rest of the molecule stays on the surface", "bonds_to_form": ["C128–H125"], "bonds_to_break": ["Mg127–C128", "Al6–H125"], "pairs_that_the_search_drew_together": ["Mg127–Al6"], "bonds_free_to_break_or_stay": ["Mg127–C129", "Mg127–C130", "Mg127–C131", "Mg127–C132"]}, "outcome": "4 saddles were found on the path. The path's largest rise is from the path's end to the products apart.", "values": [{"quantity": "barrier", "definition": "The energy of saddle 4 less that of intermediate 3. It's the path's largest rise from a minimum to a later saddle.", "eV": {"r²SCAN+rVV10": 2.24, "HSE06-D3(BJ)": 2.15, "rev-vdW-DF2": 2.01, "RPBE": 1.93}, "agreement": "The slab's 3 methods with dispersion span 0.23 eV, or 10% of r²SCAN+rVV10's value.", "zero_point_term_to_add_eV": {"r²SCAN+rVV10": 0.02}}, {"quantity": "saddle's energy from the gas", "definition": "The energy of saddle 4 less that of the reactants apart. It's negative where the saddle lies below the gas's level.", "eV": {"r²SCAN+rVV10": -0.11, "HSE06-D3(BJ)": -0.65, "rev-vdW-DF2": -0.17, "RPBE": 1.58}, "agreement": "The slab's 3 methods with dispersion agree on the sign, and span 0.54 eV, or 491% of r²SCAN+rVV10's value. RPBE, without dispersion, has the opposite sign to r²SCAN+rVV10."}, {"quantity": "reverse barrier", "definition": "The energy of saddle 4 less that of the path's end. It's the largest such rise on the way back from the path's end.", "eV": {"HSE06-D3(BJ)": 2.47, "rev-vdW-DF2": 2.27}, "zero_point_term_to_add_eV": {"r²SCAN+rVV10": -0.08}}, {"quantity": "largest rise, with further reactions"}, {"quantity": "adsorption energy", "definition": "The energy of intermediate 1 less that of the reactants apart. It's negative where the gas binds, before it reacts. In that state a ligand has slipped on its centre (Mg127–C140, Mg127–C141 and Mg127–C142 parted). Only places near the reacting sites were searched.", "eV": {"r²SCAN+rVV10": -1.69, "HSE06-D3(BJ)": -1.96, "rev-vdW-DF2": -1.57, "RPBE": -0.19}, "agreement": "The slab's 3 methods with dispersion agree on the sign, and span 0.39 eV, or 23% of r²SCAN+rVV10's value. RPBE, without dispersion, has the same sign as r²SCAN+rVV10."}, {"quantity": "reaction energy, with further reactions"}, {"quantity": "reaction energy before anything leaves"}, {"quantity": "desorption energy of what leaves, with further reactions"}], "rate_constants": {"about": "log₁₀ of rates in s⁻¹ over one saddle at one site, by harmonic transition-state theory. Each takes its method's energies, and r²SCAN+rVV10's quantum vibrations of the atoms that the zero-point terms cover, with those under 50 cm⁻¹ raised to that. The spread is that of the methods with dispersion. It isn't the whole error, since tunnelling, other paths, anharmonic motion and the other atoms' entropy are left out. None is given where a barrier is too low for the theory, or from a molecule that the method binds by under 3kT. They haven't been checked against measurements, and aren't rates of growth or etching.", "tables": [{"of": "From intermediate 3 over saddle 4. The products lie above this saddle, so the whole step can be far slower.", "rates": [{"celsius": 1100, "log10_per_second": {"r²SCAN+rVV10": 5.0, "HSE06-D3(BJ)": 5.3, "rev-vdW-DF2": 5.8, "RPBE": null}, "spread_in_decades": 0.8}, {"celsius": 1350, "log10_per_second": {"r²SCAN+rVV10": 6.3, "HSE06-D3(BJ)": 6.5, "rev-vdW-DF2": 7.0, "RPBE": null}, "spread_in_decades": 0.7}, {"celsius": 1600, "log10_per_second": {"r²SCAN+rVV10": 7.2, "HSE06-D3(BJ)": 7.4, "rev-vdW-DF2": 7.8, "RPBE": null}, "spread_in_decades": 0.6}]}, {"of": "Backwards from the path's end over saddle 4. The molecule can desorb instead, so this doesn't rank gases by how readily they react.", "rates": [{"celsius": 1100, "log10_per_second": {"r²SCAN+rVV10": 5.1, "HSE06-D3(BJ)": 5.4, "rev-vdW-DF2": 6.1, "RPBE": 5.1}, "spread_in_decades": 1.0}, {"celsius": 1350, "log10_per_second": {"r²SCAN+rVV10": 6.6, "HSE06-D3(BJ)": 6.8, "rev-vdW-DF2": 7.4, "RPBE": 6.6}, "spread_in_decades": 0.8}, {"celsius": 1600, "log10_per_second": {"r²SCAN+rVV10": 7.6, "HSE06-D3(BJ)": 7.8, "rev-vdW-DF2": 8.4, "RPBE": 7.6}, "spread_in_decades": 0.8}]}]}, "states": {"about": "All of these are r²SCAN+rVV10's, unless a key names another method. An atom's number is its place in the cell, and a bonded neighbour is any atom within about 1.3 times the sum of the covalent radii, which at a saddle can be a mere contact. Energies count from the surface before the step, with any arriving gas far away. An imaginary wavenumber is from DFT's curvature along a direction that the optimiser's model gave, so its size is a lower limit. Stiff vibrations are the harmonic ones above 1300 cm⁻¹, of the atoms around the reacting bonds alone. Atoms' moments are Hirshfeld's. A slab's gap and edges are those of the whole thin slab at its k-points, surface states and underside included, so they aren't the material's own. Those points omit Γ, so they can overstate even the slab's gap, and serve only to compare states. Where a molecule has no bound empty level, its LUMO is a state of its box. The dipole is the whole cell's, and is positive where its positive end is on top.", "in_order": [{"state": "the surface before the step", "is": "a minimum", "lengths_Å": {"Al6–H125": 1.58}, "stiff_vibrations_per_cm": [1946], "bonded_neighbours_Å": {"Al6": "H125 1.58, N17 1.91, N16 1.93, N20 1.93", "H125": "Al6 1.58"}, "bader_charges_e": {"Al6": 2.44, "H125": -0.74}, "gap_eV": {"r²SCAN+rVV10": 4.08, "HSE06-D3(BJ)": 4.86}, "band_edges_from_the_vacuum_eV": {"r²SCAN+rVV10": {"highest_filled": -8.15, "lowest_empty": -4.07}, "HSE06-D3(BJ)": {"highest_filled": -8.65, "lowest_empty": -3.79}}, "dipole_e_Å": -0.35}, {"state": "the arriving gas", "is": "a molecule of MgC₁₀H₁₀", "lengths_Å": {"Mg127–C128": 2.32, "Mg127–C129": 2.32, "Mg127–C130": 2.32, "Mg127–C131": 2.32, "Mg127–C132": 2.32}, "bonded_neighbours_Å": {"Mg127": "10 C at 2.32 to 2.32", "C128": "H133 1.08, C129 1.42, C132 1.42, Mg127 2.32", "C129": "H134 1.08, C128 1.42, C130 1.42, Mg127 2.32", "C130": "H135 1.08, C131 1.42, C129 1.42, Mg127 2.32", "C131": "H136 1.08, C132 1.42, C130 1.42, Mg127 2.32", "C132": "H137 1.08, C131 1.42, C128 1.42, Mg127 2.32"}, "bader_charges_e": {"Mg127": 1.71, "C128": -0.2, "C129": -0.2, "C130": -0.2, "C131": -0.2, "C132": -0.2}, "homo_lumo_gap_eV": {"r²SCAN+rVV10": 5.24, "HSE06-D3(BJ)": 5.38}}, {"state": "the path's start", "is": "a minimum", "energy_eV": -1.41, "lengths_Å": {"C128–H125": 4.62, "Mg127–C128": 2.29, "Al6–H125": 1.59, "Mg127–Al6": 6.41, "Mg127–C129": 2.3, "Mg127–C130": 2.3, "Mg127–C131": 2.29, "Mg127–C132": 2.29}, "bonded_neighbours_Å": {"Al6": "H125 1.59, N17 1.90, N20 1.92, N16 1.92", "H125": "Al6 1.59", "Mg127": "10 C at 2.29 to 2.38", "C128": "H133 1.08, C132 1.42, C129 1.42, Mg127 2.29", "C129": "H134 1.08, C128 1.42, C130 1.42, Mg127 2.30", "C130": "H135 1.08, C131 1.42, C129 1.42, Mg127 2.30", "C131": "H136 1.08, C132 1.42, C130 1.42, Mg127 2.29", "C132": "H137 1.08, C131 1.42, C128 1.42, Mg127 2.29"}, "bader_charges_e": {"Al6": 2.44, "H125": -0.76, "Mg127": 1.71, "C128": -0.21, "C129": -0.21, "C130": -0.21, "C131": -0.21, "C132": -0.2, "sum over the atoms from the gas": 0.01}, "gap_eV": {"r²SCAN+rVV10": 3.45, "HSE06-D3(BJ)": 4.16}, "dipole_e_Å": 0.62, "other_bonds_since_the_reactants": "Al5–C141 formed"}, {"state": "saddle 1", "is": "a saddle", "energy_eV": -0.5, "lengths_Å": {"C128–H125": 3.19, "Mg127–C128": 2.35, "Al6–H125": 1.58, "Mg127–Al6": 5.21, "Mg127–C129": 2.35, "Mg127–C130": 2.35, "Mg127–C131": 2.36, "Mg127–C132": 2.36}, "angles_deg": {"Mg127–C128–H125": 96, "Al6–H125–C128": 152}, "imaginary_wavenumber_per_cm": 179, "bonded_neighbours_Å": {"Al6": "H125 1.58, N17 1.91, N20 1.93, N16 1.93", "H125": "Al6 1.58", "Mg127": "10 C at 2.35 to 2.41", "C128": "H133 1.08, C132 1.42, C129 1.42, Mg127 2.35", "C129": "H134 1.08, C130 1.41, C128 1.42, Mg127 2.35", "C130": "H135 1.08, C129 1.41, C131 1.42, Mg127 2.35", "C131": "H136 1.08, C132 1.42, C130 1.42, Mg127 2.36", "C132": "H137 1.08, C131 1.42, C128 1.42, Mg127 2.36"}, "bader_charges_e": {"Al6": 2.44, "H125": -0.74, "Mg127": 1.73, "C128": -0.2, "C129": -0.18, "C130": -0.18, "C131": -0.2, "C132": -0.18}, "gap_eV": {"r²SCAN+rVV10": 1.81, "HSE06-D3(BJ)": 2.46}, "dipole_e_Å": -0.17, "other_bonds_since_the_reactants": "Al5–H146 formed"}, {"state": "intermediate 1", "is": "a minimum", "energy_eV": -1.69, "lengths_Å": {"C128–H125": 2.94, "Mg127–C128": 2.34, "Al6–H125": 1.58, "Mg127–Al6": 4.46, "Mg127–C129": 2.32, "Mg127–C130": 2.32, "Mg127–C131": 2.34, "Mg127–C132": 2.35}, "bonded_neighbours_Å": {"Al6": "H125 1.58, N17 1.90, N16 1.92, N20 1.92", "H125": "Al6 1.58", "Mg127": "H120 1.81, C129 2.32, C130 2.32, C128 2.34, C131 2.34, C132 2.35, C138 2.39, C139 2.39", "C128": "H133 1.08, C129 1.42, C132 1.42, Mg127 2.34", "C129": "H134 1.08, C128 1.42, C130 1.42, Mg127 2.32", "C130": "H135 1.08, C131 1.42, C129 1.42, Mg127 2.32", "C131": "H136 1.08, C130 1.42, C132 1.42, Mg127 2.34", "C132": "H137 1.09, C131 1.42, C128 1.42, Mg127 2.35"}, "bader_charges_e": {"Al6": 2.44, "H125": -0.76, "Mg127": 1.71, "C128": -0.19, "C129": -0.2, "C130": -0.2, "C131": -0.19, "C132": -0.2}, "gap_eV": {"r²SCAN+rVV10": 2.94, "HSE06-D3(BJ)": 3.6}, "dipole_e_Å": 0.4, "other_bonds_since_the_reactants": "Al5–C141 and H120–Mg127 formed, and Mg127–C140, Mg127–C141 and Mg127–C142 parted"}, {"state": "saddle 2", "is": "a saddle", "energy_eV": -1.69, "lengths_Å": {"C128–H125": 2.98, "Mg127–C128": 2.37, "Al6–H125": 1.58, "Mg127–Al6": 4.59, "Mg127–C129": 2.32, "Mg127–C130": 2.31, "Mg127–C131": 2.36, "Mg127–C132": 2.39}, "angles_deg": {"Mg127–C128–H125": 86, "Al6–H125–C128": 142}, "imaginary_wavenumber_per_cm": 34, "bonded_neighbours_Å": {"Al6": "H125 1.58, N17 1.91, N16 1.92, N20 1.92", "H125": "Al6 1.58", "Mg127": "H120 1.80, C130 2.31, C129 2.32, C139 2.35, C131 2.36, C128 2.37, C132 2.39, C138 2.61", "C128": "H133 1.08, C129 1.41, C132 1.42, Mg127 2.37", "C129": "H134 1.08, C128 1.41, C130 1.42, Mg127 2.32", "C130": "H135 1.08, C131 1.41, C129 1.42, Mg127 2.31", "C131": "H136 1.08, C130 1.41, C132 1.42, Mg127 2.36", "C132": "H137 1.09, C131 1.42, C128 1.42, Mg127 2.39"}, "bader_charges_e": {"Al6": 2.44, "H125": -0.76, "Mg127": 1.71, "C128": -0.17, "C129": -0.2, "C130": -0.22, "C131": -0.18, "C132": -0.21}, "gap_eV": {"r²SCAN+rVV10": 2.89, "HSE06-D3(BJ)": 3.53}, "dipole_e_Å": 0.4, "other_bonds_since_the_reactants": "Al5–C141 and H120–Mg127 formed, and Mg127–C140, Mg127–C141 and Mg127–C142 parted"}, {"state": "intermediate 2", "is": "a minimum", "energy_eV": -2.3, "lengths_Å": {"C128–H125": 2.67, "Mg127–C128": 3.63, "Al6–H125": 1.58, "Mg127–Al6": 5.11, "Mg127–C129": 3.04, "Mg127–C130": 2.36, "Mg127–C131": 2.73, "Mg127–C132": 3.48}, "bonded_neighbours_Å": {"Al6": "H125 1.58, N17 1.91, N20 1.91, N16 1.92", "H125": "Al6 1.58", "Mg127": "H120 1.81, H124 2.00, H122 2.00, C130 2.36, C139 2.37", "C128": "H133 1.08, C129 1.36, C132 1.47", "C129": "H134 1.08, C128 1.36, C130 1.45", "C130": "H135 1.09, C131 1.38, C129 1.45, Mg127 2.36", "C131": "H136 1.08, C130 1.38, C132 1.46", "C132": "H137 1.10, C131 1.46, C128 1.47, Al10 2.14"}, "bader_charges_e": {"Al6": 2.44, "H125": -0.75, "Mg127": 1.69, "C128": -0.04, "C129": -0.06, "C130": -0.29, "C131": -0.09, "C132": -0.58}, "gap_eV": {"r²SCAN+rVV10": 3.02, "HSE06-D3(BJ)": 3.72}, "dipole_e_Å": 0.68, "other_bonds_since_the_reactants": "Al5–C141, Al10–C132, H120–Mg127, H122–Mg127 and H124–Mg127 formed, and Mg127–C138, Mg127–C141 and Mg127–C142 parted"}, {"state": "saddle 3", "is": "a saddle", "energy_eV": -1.86, "lengths_Å": {"C128–H125": 2.59, "Mg127–C128": 2.91, "Al6–H125": 1.58, "Mg127–Al6": 4.36, "Mg127–C129": 2.29, "Mg127–C130": 2.31, "Mg127–C131": 2.93, "Mg127–C132": 3.26}, "angles_deg": {"Mg127–C128–H125": 77, "Al6–H125–C128": 116}, "imaginary_wavenumber_per_cm": 29, "bonded_neighbours_Å": {"Al6": "H125 1.58, N17 1.90, N20 1.91, N16 1.91", "H125": "Al6 1.58", "Mg127": "H120 1.69, C129 2.29, C138 2.30, C130 2.31, C139 2.31", "C128": "H133 1.08, C129 1.38, C132 1.45", "C129": "H134 1.08, C128 1.38, C130 1.46, Mg127 2.29", "C130": "H135 1.08, C131 1.38, C129 1.46, Mg127 2.31", "C131": "H136 1.08, C130 1.38, C132 1.46", "C132": "H137 1.11, C128 1.45, C131 1.46, Al10 2.20"}, "bader_charges_e": {"Al6": 2.45, "H125": -0.76, "Mg127": 1.69, "C128": -0.04, "C129": -0.28, "C130": -0.28, "C131": -0.04, "C132": -0.54}, "gap_eV": {"r²SCAN+rVV10": 3.5, "HSE06-D3(BJ)": 4.2}, "dipole_e_Å": 1.0, "other_bonds_since_the_reactants": "Al5–C141, Al10–C132 and H120–Mg127 formed, and Mg127–C140, Mg127–C141 and Mg127–C142 parted"}, {"state": "intermediate 3", "is": "a minimum", "energy_eV": -2.35, "lengths_Å": {"C128–H125": 2.53, "Mg127–C128": 2.73, "Al6–H125": 1.63, "Mg127–Al6": 3.19, "Mg127–C129": 2.38, "Mg127–C130": 3.08, "Mg127–C131": 3.67, "Mg127–C132": 3.5}, "bonded_neighbours_Å": {"Al6": "H125 1.63, N20 1.88, N16 1.89, N17 1.89", "H125": "Al6 1.63, Mg127 1.98", "Mg127": "H120 1.80, H126 1.98, H125 1.98, C129 2.38, C138 2.38", "C128": "H133 1.08, C129 1.38, C132 1.46", "C129": "H134 1.09, C128 1.38, C130 1.45, Mg127 2.38", "C130": "H135 1.08, C131 1.36, C129 1.45", "C131": "H136 1.08, C130 1.36, C132 1.47", "C132": "H137 1.10, C128 1.46, C131 1.47, Al10 2.13"}, "bader_charges_e": {"Al6": 2.46, "H125": -0.81, "Mg127": 1.69, "C128": -0.1, "C129": -0.29, "C130": -0.05, "C131": -0.04, "C132": -0.59}, "gap_eV": {"r²SCAN+rVV10": 3.03, "HSE06-D3(BJ)": 3.72}, "dipole_e_Å": 0.69, "other_bonds_since_the_reactants": "Al5–C141, Al10–C132, H120–Mg127, H125–Mg127 and H126–Mg127 formed, and Mg127–C139, Mg127–C140 and Mg127–C141 parted"}, {"state": "saddle 4", "is": "a saddle", "energy_eV": -0.11, "lengths_Å": {"C128–H125": 1.14, "Mg127–C128": 3.35, "Al6–H125": 2.68, "Mg127–Al6": 2.79, "Mg127–C129": 3.3, "Mg127–C130": 3.87, "Mg127–C131": 4.34, "Mg127–C132": 4.06}, "angles_deg": {"Mg127–C128–H125": 37, "Al6–H125–C128": 147}, "imaginary_wavenumber_per_cm": 125, "bonded_neighbours_Å": {"Al6": "N16 1.94, N20 1.95, N17 1.95, Mg127 2.79", "H125": "C128 1.14", "Mg127": "H126 1.86, H120 1.89, C138 2.42, C142 2.67, Al6 2.79", "C128": "H133 1.09, H125 1.14, C129 1.47, C132 1.50", "C129": "H134 1.08, C130 1.36, C128 1.47", "C130": "H135 1.08, C129 1.36, C131 1.42", "C131": "H136 1.08, C132 1.40, C130 1.42", "C132": "H137 1.10, C131 1.40, C128 1.50, Al10 2.26"}, "bader_charges_e": {"Al6": 1.33, "H125": 0.03, "Mg127": 1.51, "C128": -0.04, "C129": -0.07, "C130": -0.01, "C131": -0.02, "C132": -0.46}, "gap_eV": {"r²SCAN+rVV10": 0.95, "HSE06-D3(BJ)": 1.43}, "dipole_e_Å": 0.96, "other_bonds_since_the_reactants": "Al5–C141, Al10–C132, H120–Mg127 and H126–Mg127 formed, and Mg127–C139, Mg127–C140 and Mg127–C141 parted"}, {"state": "the path's end", "is": "a minimum", "energy_eV": -2.65, "lengths_Å": {"C128–H125": 1.14, "Mg127–C128": 5.63, "Al6–H125": 3.18, "Mg127–Al6": 4.78, "Mg127–C129": 4.5, "Mg127–C130": 3.38, "Mg127–C131": 3.98, "Mg127–C132": 5.33}, "bonded_neighbours_Å": {"Al6": "N20 1.90, N17 1.92, N16 1.92, C129 2.03", "H125": "C128 1.14, Al8 1.88", "Mg127": "H121 1.89, H120 1.97, H126 2.03, C138 2.31, C139 2.31, C142 2.33, C140 2.33, C141 2.34", "C128": "H133 1.10, H125 1.14, C132 1.55, C129 1.55", "C129": "H134 1.09, C130 1.50, C128 1.55, Al6 2.03", "C130": "H135 1.08, C131 1.34, C129 1.50", "C131": "H136 1.08, C130 1.34, C132 1.50", "C132": "H137 1.09, C131 1.50, C128 1.55, Al10 2.02"}, "bader_charges_e": {"Al6": 2.45, "H125": -0.28, "Mg127": 1.7, "C128": 0.05, "C129": -0.63, "C130": -0.09, "C131": -0.08, "C132": -0.62}, "gap_eV": {"r²SCAN+rVV10": 2.27, "HSE06-D3(BJ)": 3.01}, "dipole_e_Å": 0.1, "other_bonds_since_the_reactants": "Al5–H121, Al6–C129, Al8–H125, Al10–C132, H120–Mg127, H121–Mg127 and H126–Mg127 formed, and Al8–H121 parted"}, {"state": "the surface after the step", "is": "a minimum", "lengths_Å": {"Mg127–Al6": 4.48}, "bonded_neighbours_Å": {"Al6": "N17 1.91, N20 1.92, N16 1.94", "Mg127": "H120 1.96, H121 1.96, H126 1.98, C140 2.30, C141 2.30, C138 2.31, C142 2.31, C139 2.31"}, "bader_charges_e": {"Al6": 1.8, "Mg127": 1.7}, "moments_muB": {"cell": 0.0, "Al6": -0.47, "Al10": 0.46}, "gap_eV": {"r²SCAN+rVV10": 1.5, "HSE06-D3(BJ)": 1.91}, "band_edges_from_the_vacuum_eV": {"r²SCAN+rVV10": {"highest_filled": -5.37, "lowest_empty": -3.88}, "HSE06-D3(BJ)": {"highest_filled": -5.54, "lowest_empty": -3.63}}, "dipole_e_Å": -0.12, "other_bonds_since_the_reactants": "Al5–H121, H120–Mg127, H121–Mg127 and H126–Mg127 formed, and Al8–H121 parted"}, {"state": "the leaving gas", "is": "a molecule of C₅H₆", "lengths_Å": {"C128–H125": 1.1}, "bonded_neighbours_Å": {"H125": "C128 1.10", "C128": "H125 1.10, H133 1.10, C129 1.50, C132 1.50", "C129": "H134 1.08, C130 1.35, C128 1.50", "C130": "H135 1.08, C129 1.35, C131 1.46", "C131": "H136 1.08, C132 1.35, C130 1.46", "C132": "H137 1.08, C131 1.35, C128 1.50"}, "bader_charges_e": {"H125": 0.03, "C128": 0.02, "C129": -0.05, "C130": -0.04, "C131": -0.04, "C132": -0.05}, "homo_lumo_gap_eV": {"r²SCAN+rVV10": 4.15, "HSE06-D3(BJ)": 5.0}}]}, "structures": {"about": "Positions in Å of the reacting groups and the atoms that hold them, with the vacuum along +z. The slab is periodic in its plane, so two bonded atoms may be printed a cell apart. The minima and saddles are r²SCAN+rVV10's.", "saddle 1": "Al5 -1.79 3.11 15.87; Al6 3.56 3.11 16.17; Al8 6.28 4.67 16.17; Al10 3.59 6.21 15.75; N16 4.48 1.56 15.47; N17 1.79 3.11 15.46; N20 4.49 4.65 15.46; H120 0.79 4.58 17.73; H121 6.25 4.69 17.75; H125 3.56 3.14 17.74; H126 1.02 1.53 17.73; Mg127 0.28 4.32 20.03; C128 2.58 4.33 20.54; C129 1.88 4.45 21.76; C130 1.17 5.68 21.74; C131 1.43 6.32 20.50; C132 2.32 5.49 19.77; H133 3.24 3.52 20.25; H134 1.87 3.73 22.56; H135 0.53 6.06 22.53; H136 1.06 7.29 20.19; H137 2.73 5.71 18.80; C138 -1.09 2.67 21.07; C139 -1.80 3.89 21.12; C140 -2.11 4.29 19.81; C141 -1.59 3.29 18.95; C142 -0.96 2.28 19.72; H143 -0.72 2.11 21.91; H144 -2.05 4.44 22.02; H145 -2.67 5.17 19.51; H146 -1.72 3.29 17.86; H147 -0.50 1.38 19.34", "saddle 2": "Al5 -1.78 3.12 16.22; Al6 3.56 3.11 16.15; Al8 6.27 4.66 16.15; Al10 3.59 6.20 15.78; N16 4.47 1.56 15.45; N17 1.79 3.11 15.44; N20 4.48 4.64 15.45; H120 0.89 4.59 17.64; H121 6.17 4.71 17.73; H125 3.58 3.15 17.73; H126 1.31 1.45 17.68; Mg127 1.02 5.28 19.30; C128 3.25 5.00 20.05; C129 2.40 5.17 21.16; C130 1.84 6.48 21.09; C131 2.36 7.12 19.94; C132 3.23 6.20 19.29; H133 3.83 4.12 19.81; H134 2.22 4.44 21.94; H135 1.17 6.93 21.81; H136 2.15 8.12 19.62; H137 3.89 6.44 18.47; C138 -0.29 3.15 20.03; C139 -1.03 4.41 20.04; C140 -1.99 4.36 19.06; C141 -1.87 3.10 18.33; C142 -0.81 2.37 19.04; H143 0.48 2.86 20.73; H144 -0.99 5.17 20.82; H145 -2.76 5.09 18.90; H146 -2.83 2.55 18.26; H147 -0.52 1.35 18.83", "saddle 3": "Al5 -1.78 3.11 16.18; Al6 3.57 3.07 16.11; Al8 6.28 4.66 16.12; Al10 3.57 6.20 16.18; N16 4.49 1.55 15.43; N17 1.79 3.10 15.42; N20 4.46 4.65 15.52; H120 0.92 4.58 17.55; H121 6.30 4.69 17.71; H125 3.47 2.88 17.68; H126 1.16 1.52 17.68; Mg127 0.95 4.62 19.24; C128 3.83 5.00 19.13; C129 2.99 4.99 20.22; C130 2.24 6.25 20.23; C131 2.66 6.99 19.14; C132 3.64 6.23 18.38; H133 4.56 4.24 18.89; H134 2.99 4.24 21.01; H135 1.59 6.60 21.02; H136 2.35 7.99 18.92; H137 4.58 6.78 18.16; C138 -0.41 3.03 20.20; C139 -1.13 4.30 20.21; C140 -1.99 4.30 19.13; C141 -1.84 3.06 18.38; C142 -0.86 2.29 19.12; H143 0.25 2.66 20.98; H144 -1.10 5.05 20.99; H145 -2.71 5.07 18.91; H146 -2.78 2.53 18.17; H147 -0.57 1.28 18.89", "saddle 4": "Al5 -1.77 3.10 16.20; Al6 3.54 3.07 16.23; Al8 6.30 4.65 16.14; Al10 3.59 6.21 16.13; N16 4.49 1.57 15.45; N17 1.77 3.10 15.42; N20 4.47 4.64 15.55; H120 0.91 4.51 17.68; H121 6.37 4.68 17.73; H125 3.92 4.21 18.62; H126 1.07 1.42 17.54; Mg127 1.74 2.95 18.36; C128 4.10 5.17 19.21; C129 3.11 5.26 20.28; C130 2.32 6.37 20.10; C131 2.83 7.10 18.99; C132 3.87 6.40 18.37; H133 5.14 5.05 19.52; H134 2.98 4.51 21.05; H135 1.48 6.67 20.71; H136 2.51 8.09 18.72; H137 4.75 6.98 18.04; C138 -0.08 2.96 19.97; C139 -0.72 4.26 19.97; C140 -1.73 4.24 19.06; C141 -1.75 2.96 18.35; C142 -0.72 2.17 19.03; H143 0.60 2.59 20.73; H144 -0.45 5.09 20.60; H145 -2.41 5.05 18.86; H146 -2.72 2.44 18.27; H147 -0.59 1.11 18.89", "the path's end": "Al5 -1.79 3.11 16.02; Al6 3.63 3.14 16.16; Al8 6.23 4.66 15.83; Al10 3.63 6.20 16.16; N16 4.49 1.56 15.48; N17 1.82 3.11 15.52; N20 4.46 4.66 15.37; H120 0.45 4.38 17.68; H121 8.92 3.09 17.64; H125 5.96 4.67 17.68; H126 0.78 1.69 17.73; Mg127 -0.35 2.98 18.81; C128 5.00 4.67 18.29; C129 4.07 3.44 18.12; C130 2.88 3.99 18.84; C131 2.86 5.33 18.82; C132 4.06 5.88 18.11; H133 5.44 4.67 19.29; H134 4.49 2.55 18.60; H135 2.13 3.35 19.29; H136 2.06 5.96 19.20; H137 4.45 6.79 18.58; C138 0.36 2.43 20.94; C139 -0.08 3.78 20.96; C140 -1.47 3.79 20.68; C141 -1.88 2.45 20.49; C142 -0.75 1.61 20.64; H143 1.37 2.09 21.16; H144 0.53 4.65 21.17; H145 -2.10 4.67 20.62; H146 -2.88 2.12 20.24; H147 -0.75 0.53 20.56"}, "notes_on_the_results": {"doubts": ["By the surface after the step, H120–Mg127, H121–Mg127 and H126–Mg127 formed too. The equation doesn't show that, and the energies include it.", "The barrier counts from intermediate 3, in which a bond has already changed, and which lies 0.65 eV below the whole adsorbed gas."]}, "run_times": ["relaxations with the learned potential PET-MAD and D3(BJ) (126 atoms): 29 s on 8 vCPUs (Intel Xeon).", "search for the step's paths with the learned potential PET-MAD and D3(BJ) (147 atoms): 5,216 s on 16 vCPUs (AMD EPYC).", "r²SCAN+rVV10 relaxation in our DFT code, with the learned potential PET-MAD choosing the steps, 6 runs (126 to 147 atoms): 48 to 508 s each on 16 vCPUs (AMD EPYC).", "r²SCAN+rVV10 single point in our DFT code, with a search for lower electronic states, 15 runs (126 to 147 atoms): 72 to 510 s each on 16 vCPUs (AMD EPYC, Intel Xeon).", "r²SCAN+rVV10 relaxation of a molecule in our DFT code, with the learned potential PET-MAD choosing the steps, 2 runs (11 to 21 atoms): 26 to 51 s each on 8 vCPUs (AMD EPYC).", "r²SCAN+rVV10 single point of a molecule in our DFT code, with a search for lower electronic states, 2 runs (11 to 21 atoms): 54 to 62 s each on 8 vCPUs (AMD EPYC).", "r²SCAN+rVV10 search for saddles and their ends in our DFT code, with the learned potential PET-MAD choosing the steps, 3 runs (147 atoms): 3,163 to 13,463 s each on 16 vCPUs (AMD EPYC).", "rev-vdW-DF2 single point of a molecule in our DFT code, with a search for lower electronic states, 2 runs (11 to 21 atoms): 30 to 33 s each on 8 vCPUs (AMD EPYC).", "RPBE single point of a molecule in our DFT code, with a search for lower electronic states, 2 runs (11 to 21 atoms): 14 to 18 s each on 8 vCPUs (AMD EPYC, Intel Xeon).", "HSE06-D3(BJ) single point of a molecule in our DFT code, with a search for lower electronic states (21 atoms): 14 s on one H200.", "HSE06-D3(BJ) single point of a molecule in our DFT code, with a search for lower electronic states (11 atoms): 38 s on 8 vCPUs (Intel Xeon).", "rev-vdW-DF2 single point in our DFT code, with a search for lower electronic states (126 atoms): 51 s on 16 vCPUs (AMD EPYC).", "RPBE single point in our DFT code, with a search for lower electronic states (126 atoms): 41 s on 16 vCPUs (AMD EPYC).", "HSE06-D3(BJ) single point in our DFT code, with a search for lower electronic states (126 atoms): 20 s on one H200.", "rev-vdW-DF2 single points on 10 structures in our DFT code, with a search for lower electronic states (147 atoms): 1,785 s on 16 vCPUs (AMD EPYC).", "RPBE single points on 10 structures in our DFT code, with a search for lower electronic states (147 atoms): 774 s on 16 vCPUs (AMD EPYC).", "HSE06-D3(BJ) single points on 10 structures in our DFT code, with a search for lower electronic states (147 atoms): 230 s on one H200.", "r²SCAN+rVV10 force constants by finite differences in our DFT code, 11 runs (126 to 147 atoms): 237 to 3,726 s each on 16 vCPUs (AMD EPYC, Intel Xeon).", "r²SCAN+rVV10 force constants by finite differences in our DFT code, 2 runs (11 to 21 atoms): 352 to 359 s each on 8 vCPUs (AMD EPYC, Intel Xeon)."]}